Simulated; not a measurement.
{"kind": "the pinning of a ferroelectric domain wall by a point defect", "material": "PbTiO₃", "phase": "the tetragonal perovskite (P4mm), whose non-polar parent is cubic", "condition": "a bulk crystal with a and b held at SrTiO₃'s measured lattice constant (doi:10.1007/s002690000103) and c relaxed, as in an epitaxial film", "wall": "180° wall on (110)", "defect": "Fe in place of Ti, with a charge of −1", "site": "at (0.5, 0.5, 0.5) of the non-polar parent's cell", "method": "Plane-wave PAW DFT at 0 K, with no applied field and no zero-point energy, in our DFT code, whose builds are named with the runs below. The main method is r²SCAN+rVV10, on whose forces the structures were relaxed. The periodic cell has 220 sites and two walls, and is 30 Å long. Its vectors are held at the clean cell's, midway through a step. The defect repeats every 9.9 Å along the wall, one to 91 Å², and every energy is for that area. A uniform background balances its charge, with no correction. Its images make a charged sheet, whose field can attract a wall that is more polarisable than a domain. One wall was put at 4 places, 2.8 Å apart. At each, the defect began on its own site, wherever the switching had carried that, and its diffusion wasn't searched. Deep in a domain the defect lies 9.7 Å or more from either wall. Each time DFT relaxed it, the learned potential PET-MAD then relaxed 11 shaken copies, and DFT tried the lowest other forms that it found, and those from the wall's other places, if any. A wall's stated distance leaves out any slide or lean of under a fifth of a step. At its lowest place, the host's moves and any empty site count from a clean cell whose wall lies only about there, which can shift them by 0.1 Å or more. A climbing elastic band joins each place to the next. It began on the clean wall's path, and on another too where PET-MAD found a lower one from other orders of the moving rows. The values in r²SCAN, PBEsol, LDA and HSE06 are single points on the main method's structures, which tend to agree better than separate relaxations would. In one test such points' barriers in the LDA and HSE06 changed by 15 mJ/m² with the cell's length, or about a fifth of a typical 180° wall's. Our DFT code's energies are on a shifted 2×2×1 k-mesh, at a cutoff of 540 eV (510 in HSE06). Its search for lower electronic states was on for each of those points, and the defect's were spin-polarised.", "numerical_checks": "For 55 cases in AlN, GaN and ZnO, a cell of 1.5 or 2 times the area, with longer columns, changed 54 bindings by 0.012 eV on average (7% of their mean size, and 0.15 eV at most, though some under 0.04 eV rose by half or more), and one by 0.22 eV, or 46% (GaN's N vacancy with a charge of +3, which took another form in the wider cell). But the barrier through the defect, less the clean wall's, fell in 46 of the 47 that have one, on average by about 100% of its mean size, and in nine enough to change its sign. For three defects in PbTiO₃, at 2.25 times the area, those two changes were 27% and 87%. For six at HfO₂'s Pbca wall, at twice the area, they were 7% and 104%, and for a charged vacancy the second changed sign. At another of HfO₂'s (010) walls three bindings fell by 8 to 38%, most for a charged vacancy that had held the wall partway through a step. So barriers, and such bindings, hold only for the cell that is named. Other walls of fluorites, and the niobates, hadn't been compared so. In 16 cases VASP's bindings on the same structures differed by 4% on average. Three times as many shaken copies changed none of 15 defects in AlN, HfO₂ and PbTiO₃ by over 1 meV, but shakes can miss a lower form altogether. Only fluorites can have had such starts, and the method says if they did. ", "series": ["The 180° wall on (110), in PbTiO₃, a bulk crystal with a and b held at SrTiO₃'s measured lattice constant (doi:10.1007/s002690000103) and c relaxed, as in an epitaxial film, with a defect at (0.5, 0.5, 0.5) of the non-polar parent's cell, in a supercell of 220 sites, changing the defect"], "lab_check": "No measured barrier or binding energy was found, nor any directly measured wall energy, so those are unchecked. The check on walls' widths was missed. In the main method PbTiO₃'s 90° wall has a width 2ξ of 3.5 Å, against 10 to 15 Å imaged at room temperature (65 to 77% less), and its energy of 70 mJ/m² is 40% above an estimate from those images (both as quoted in arXiv:cond-mat/0109257). Its 180° wall on SrTiO₃'s lattice goes from −90% to +90% in 1.4 cells, against 2 to 3 (arXiv:2209.01912). BaTiO₃'s 90° wall couldn't be compared, since its unstrained tetragonal phase is unstable at 0 K. PbTiO₃'s c/a is 1.086 in the main method and 1.167 in plain r²SCAN, against 1.064 at room temperature (2 and 10% more; doi:10.1107/S2052520616005114). Fe paired with an oxygen vacancy pins walls more than Nb does, as the hardening of PZT suggests (PMC5458888).", "frame": "The wall lies in the xy plane, with the domain A above it and B below, and a step moves it upwards, so that B grows. From the non-polar parent, A's cations are shifted against its anions towards +x, and B's towards −x, and at a 90° wall both towards +z as well. A row is a line of atoms along x.", "meanings": "The binding energy is how far the lowest of the wall's places lies below the defect deep in the domain that it prefers. It's about zero or negative for a defect that repels the wall. The highest climb is the largest rise from any place to a later one as the wall passes, where steps beyond those calculated are taken to have the clean barrier.", "binding_energy_eV": {"r²SCAN+rVV10": 0.026, "r²SCAN": 0.027, "PBEsol": 0.017, "LDA": 0.02, "HSE06": 0.034}, "energy_deep_in_B_less_that_deep_in_A_eV": {"r²SCAN+rVV10": 0.0, "r²SCAN": 0.0, "PBEsol": 0.0, "LDA": -0.001, "HSE06": 0.001}, "clean_wall's_barrier_eV": {"r²SCAN+rVV10": 0.339, "r²SCAN": 0.353, "PBEsol": 0.33, "LDA": 0.373, "HSE06": 0.432}, "barrier_of_the_step_through_the_defect_upwards_and_downwards_eV": {"r²SCAN+rVV10": [0.148, 0.148], "r²SCAN": [0.156, 0.156], "PBEsol": [0.155, 0.155], "LDA": [0.186, 0.188], "HSE06": [0.186, 0.187]}, "highest_climb_to_pass_the_defect_upwards_and_downwards_eV": {"r²SCAN+rVV10": [0.365, 0.365], "r²SCAN": [0.38, 0.38], "PBEsol": [0.347, 0.347], "LDA": [0.393, 0.394], "HSE06": [0.467, 0.466]}, "agreement": "The methods agree on the sign of the defect's binding energy to the wall, and span 50% of the largest value. The methods agree on the sign of the barrier of the step through the defect, as the mean of its two directions, less the clean wall's, and span 29% of the largest value. The methods agree on the sign of the highest climb to pass the defect, in the harder direction, less the clean wall's barrier, and span 50% of the largest value.", "as_the_wall_passes": {"states": ["defect deep in A", "wall 4.1 Å below the defect", "top of band 1", "wall 1.4 Å below the defect", "top of band 2", "wall 1.4 Å above the defect", "top of band 3", "wall 4.1 Å above the defect", "defect deep in B"], "energies_eV": {"r²SCAN+rVV10": [0.0, -0.021, 0.294, -0.026, 0.122, -0.026, 0.294, -0.021, 0.0], "r²SCAN": [0.0, -0.022, 0.306, -0.027, 0.129, -0.027, 0.306, -0.022, 0.0], "PBEsol": [0.0, -0.017, 0.295, -0.008, 0.147, -0.008, 0.295, -0.017, 0.0], "LDA": [0.0, -0.021, 0.332, -0.009, 0.177, -0.01, 0.331, -0.021, -0.001], "HSE06": [0.0, -0.027, 0.37, -0.033, 0.153, -0.034, 0.37, -0.027, 0.001]}}, "in_r²SCAN+rVV10": {"clean_wall_energy_mJ_per_m2": 163, "single_domain": {"lattice_Å": {"a": 3.905, "c": 4.133}, "tensile_stress_GPa": {"a": 1.4, "c": 0.0}, "change_of_polarisation_as_the_wall_passes_by_Berry_phases_µC_per_cm2": 180.6}, "deep_in_A": {"Fe in place of Ti": {"distances_to_the_nearest_counter_ions_Å": [1.85, 2.02, 2.02, 2.02, 2.02, 2.44], "Bader_charge": 1.84, "moment_µB": 4.03}, "furthest_move_of_a_host_atom": "O, by 0.14 Å"}, "deep_in_B": {"Fe in place of Ti": {"distances_to_the_nearest_counter_ions_Å": [1.85, 2.02, 2.02, 2.02, 2.02, 2.44], "Bader_charge": 1.84, "moment_µB": 4.03}, "furthest_move_of_a_host_atom": "O, by 0.14 Å"}, "at_the_lowest_of_the_wall's_places": {"Fe in place of Ti": {"distances_to_the_nearest_counter_ions_Å": [1.92, 1.96, 1.97, 2.04, 2.05, 2.35], "Bader_charge": 1.85, "moment_µB": 4.05}, "furthest_move_of_a_host_atom": "Pb, by 0.19 Å"}}, "from_the_last_filled_level_to_the_first_empty_one_on_the_k-mesh_deep_in_A_deep_in_B_and_at_the_lowest_place_eV": {"r²SCAN+rVV10": [1.99, 1.99, 1.98], "HSE06": [3.02, 3.02, 3.01], "with_the_walls_and_no_defect": {"r²SCAN+rVV10": 2.2, "HSE06": 3.07}}, "structure_in_r²SCAN+rVV10": {"about": "The atoms within 3.9 Å of the defect at the lowest of the wall's places, in Å from it.", "atoms": ["Fe 0.000 0.000 0.000", "O 1.920 -0.132 -0.024", "O -0.111 1.275 -1.486", "O -0.301 1.358 1.398", "O -0.293 -1.455 1.405", "O -0.140 -1.531 -1.363", "O -2.347 -0.118 0.014", "Pb 1.646 0.065 -2.700", "Pb -1.871 -0.014 2.712", "Pb -1.971 -2.658 0.030", "Pb 2.072 -2.587 -0.002", "Pb -1.982 2.834 0.045", "Pb 2.241 -0.020 2.711", "Pb 2.137 2.814 0.036", "Pb -2.462 0.067 -2.779", "Ti 0.012 2.718 2.740", "Ti -0.323 2.731 -2.737"]}, "run_times": ["r²SCAN+rVV10 relaxation of the unit cell in our DFT code, with starts or steps proposed by the learned potential PET-MAD, and its Berry phases, 2 runs (5 atoms): 31 to 37 s each on 8 vCPUs (AMD EPYC).", "r²SCAN+rVV10 relaxations and elastic bands of a clean wall in our DFT code, with starts or steps proposed by the learned potential PET-MAD (55 atoms): 868 s on 8 vCPUs (AMD EPYC).", "r²SCAN+rVV10 single points in our DFT code, with a search for lower electronic states (55 atoms): 294 s on 8 vCPUs (AMD EPYC).", "r²SCAN+rVV10 relaxations and elastic bands of the clean wall in the defect's cell, in our DFT code, with starts or steps proposed by the learned potential PET-MAD (220 atoms): 3,321 s on 32 vCPUs (AMD EPYC).", "r²SCAN+rVV10 relaxations of the defect with the wall at one place, in our DFT code, with starts or steps proposed by the learned potential PET-MAD, 6 runs (220 atoms): 421 to 2,119 s each on 32 vCPUs (AMD EPYC, Intel Xeon).", "r²SCAN+rVV10 relaxations in our DFT code, where the defect's forms at the wall's places differed, from each other's: 5 s on 32 vCPUs (AMD EPYC).", "r²SCAN+rVV10 elastic bands of one step of the wall, in our DFT code, with starts or steps proposed by the learned potential PET-MAD, 3 runs (220 atoms): 2,357 to 7,629 s each on 32 vCPUs (AMD EPYC, Intel Xeon).", "r²SCAN+rVV10 single points in our DFT code, with a search for lower electronic states, 2 runs (220 atoms): 1,243 to 7,315 s each on 32 vCPUs (AMD EPYC 9755).", "r²SCAN single points in our DFT code, with a search for lower electronic states, 2 runs (220 atoms): 1,185 to 6,943 s each on 32 vCPUs (AMD EPYC 9755).", "PBEsol single points in our DFT code, with a search for lower electronic states, 2 runs (220 atoms): 289 to 3,388 s each on 32 vCPUs (AMD EPYC, AMD EPYC 9755).", "LDA single points in our DFT code, with a search for lower electronic states, 2 runs (220 atoms): 303 to 3,955 s each on 32 vCPUs (AMD EPYC, AMD EPYC 9755).", "HSE06 single points in our DFT code, with a search for lower electronic states (220 atoms): 5,668 s on 60 vCPUs (Intel Xeon).", "HSE06 single points in our DFT code, with a search for lower electronic states (220 atoms): 761 s on one H100."]}